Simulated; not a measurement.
{"formula": "Sr2CaBN3", "space_group": "P4/mmm", "property": "point defect", "of": {"defect": "Li on Sr's site"}, "method": {"name": "HSE06 supercell at one k-point, with the atoms held where r²SCAN left them after a search in PBEsol, and corrected for its size", "program": "VASP 6.6.1, with our DFT code for the band gap and the permittivities, and pydefect 0.10.1 for the correction", "known_error": "Only two deep acceptors' levels were checked, which were 0.06 and 0.13 eV deeper than measured; it binds localised holes less deeply than our study in r²SCAN, by up to 2 eV in the widest gaps."}, "notes": ["Charges from +1 to −1 were calculated, in a supercell of 56 atoms whose images lie 10.5 Å apart. There, at one mean-value k-point, away from Γ, VASP relaxed twelve defect structures with PBEsol, and then, with r²SCAN, the best at each charge that the defect held. A relaxation stops, often at its first step in the second functional, once it is predicted to gain under 4 meV more in the first or 8 meV in the second, and that gain is counted. One that runs out of steps may have up to 50 meV left. The size correction (after Kumagai and Oba) uses a static permittivity of 24 to 124 by axis.", "Only the nearest neighbours are listed, so longer bonds may be left out.", "The remaining notes are on the crystal's structure and ground state.", "The gap in r²SCAN is typically 20 to 30% too narrow, by our tests."], "caution": "Some of these results are doubtful; see the notes after them.", "values": {"host_band_gap_eV": 1.7, "stable_charges": [0, -1], "further_charges_may_be_stable": true, "transition_levels": [{"charges": "0/-1", "above_valence_band_eV": null, "below_conduction_band_eV": null}]}, "structure": {"cell": {"a": 3.716, "c": 8.379}, "sites": [["Sr", "2g", 0, 0, 0.2849], ["Ca", "1c", 0.5, 0.5, 0], ["B", "1d", 0.5, 0.5, 0.5], ["N", "1a", 0, 0, 0], ["N", "2h", 0.5, 0.5, 0.3392]], "relaxed_in": "r²SCAN", "starting_structure": "a calculated one, made by putting other elements into a structure from the Materials Project or the Crystallography Open Database and relaxing it with the learned potential PET-OMat"}, "ground_state": {"method": "r²SCAN", "program": "our DFT code", "energy_above_hull_meV_per_atom": 18, "magnetic_order": "none"}, "notes_on_the_results": {"notes": ["VASP then ran HSE06 on two of the defect's structures and on the perfect cell, with the atoms held. Those are the states that were stable in r²SCAN or might become so, and the hybrid hasn't tested any other charge. The valence-band top is the perfect cell's highest level, moved by r²SCAN's step from its k-point to the true top, and the gap of 1.7 eV is HSE06's by our DFT code.", "A carrier is widely spread in the hybrid. In so small a cell its exchange with itself and the size correction then make its level too deep, so that isn't settled. In our tests such acceptors came out 0.15 to 0.35 eV deeper than measured.", "As the Fermi level rises through the gap, the defect's charge goes from 0 to −1. (0/−1) isn't settled, and came out 0.08 eV above the valence-band top and 1.62 eV below the conduction-band bottom. No positive state was found to be stable in the gap (but no starting structure put a second hole into the first one's distortion).", "Counting from the valence-band top, the study from r²SCAN's energies, in the same gap, has (0/−1) at 0.26 eV. That study's energy at a charge of 0 isn't plain r²SCAN's, whose self-interaction tends to spread a carrier. The trapped hole's energy is taken from its orbital, as calculated in the same structure without that carrier.", "At a charge of −1, it has 3 N at 2.04 to 2.38 Å, where Sr had 5 N at 2.39 to 2.67 Å (of which 2 N are now 3.14 Å away), and lies 0.5 Å off the site. At a charge of 0, with one unpaired electron and 61% of the atoms' spin on three N, it has 5 N at 2.03 to 2.82 Å, where Sr had 5 N at 2.39 to 2.67 Å, and lies 0.3 Å off the site.", "At a charge of 0 a carrier has a wide orbital, which in so small a cell gains up to 0.14 eV too much by exchange with itself, so it may be bound that much less."]}, "run_times": {"this_property": ["Our DFT code, r²SCAN single point (7 atoms, 72 k-points): 5 s on 4 vCPUs (AMD EPYC).", "Our DFT code, HSE06 single point with band energies (7 atoms, 128 k-points, bands at 1 k-point): 24 s on 16 vCPUs (AMD EPYC).", "Our DFT code, r²SCAN single point with band energies (7 atoms, 216 k-points, bands at 4 k-points): 5 s on 4 vCPUs (AMD EPYC).", "Our DFT code, r²SCAN DFPT Γ-point phonons, permittivity and Born charges with their ground state (7 atoms, 196 k-points, further k-points of its own for the field's response): 16 s on 16 vCPUs (AMD EPYC).", "Our DFT code, r²SCAN DFPT Γ-point phonons with their ground state (7 atoms, 768 k-points): 27 s on 16 vCPUs (AMD EPYC).", "pydefect, finite-size charge corrections, 17 runs: 2 to 4 s each on 4 vCPUs, summing to 45 s.", "Its runs, timed or not, include those on the perfect crystal, and the semilocal search for the defect's structures."]}}